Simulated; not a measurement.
{"formula": "Sr2GdIrO6", "space_group": "P2_1/c", "property": "electric field gradients and quadrupole couplings", "method": {"name": "r²SCAN", "program": "dft", "known_error": "These runs use the DFT code's usual PAW data, as the ground state did."}, "notes": ["The gradients are for atoms at rest. Vzz is the tensor's principal value of largest size. A coupling is the size of eQVzz/h, for the isotope's tabulated quadrupole moment Q (Stone, IAEA, INDC(NDS)-0833, 2021). A site's number counts its element's sites in the structure's order.", "Spin–orbit coupling is left out, which can move the gradients at and beside Gd and Ir. In our tests it moved some heavy elements' by next to nothing, and Bi's in Bi₂Se₃ by over half.", "The gradient at Gd is less sure than the known error says: in our tests on three metals, Gd's was 0.4 to 1.6 times the measured one.", "The gradients are those of the magnetic state, whose order, uneven filling of the orbitals or slight distortion can give a site a gradient or an asymmetry that the structure's symmetry forbids. Where it makes a site's atoms differ, the largest is given. An NQR line leaves out the hyperfine field of that order, which would split it.", "The gradient at Ir depends on how its open d shell is filled, which spin–orbit coupling, left out here, can change. In our tests on four salts of Fe with nearly degenerate d orbitals, the splittings were mostly 1.6 to 3 times too large.", "The remaining notes are on the crystal's structure and ground state.", "Without a U, r²SCAN can turn an insulating oxide or halide with moments into a metal.", "The magnetic orders were compared without spin–orbit coupling, which is strong on Ir, and can change which is lowest.", "r²SCAN can give a metal moments that are too large, or that the real one lacks, and can choose the wrong order."], "caution": "Some of these results are doubtful; see the notes after them.", "values": {"sites": {"Sr": {"Vzz_1e21_V_per_m2": -4.3, "asymmetry": 0.51, "isotope": "87Sr", "quadrupole_coupling_size_MHz": 31.7, "highest_NQR_line_MHz": 5.17}, "Gd": {"Vzz_1e21_V_per_m2": 1.67, "asymmetry": 0.9, "isotope": "155Gd", "quadrupole_coupling_size_MHz": 51.2, "highest_NQR_line_MHz": 28.8}, "Ir": {"Vzz_1e21_V_per_m2": 8.38, "asymmetry": 0.99, "isotope": "191Ir", "quadrupole_coupling_size_MHz": 165, "highest_NQR_line_MHz": 95.1}, "O1": {"Vzz_1e21_V_per_m2": 7.01, "asymmetry": 0.1, "isotope": "17O", "quadrupole_coupling_size_MHz": 4.34, "highest_NQR_line_MHz": 1.3}, "O2": {"Vzz_1e21_V_per_m2": 6.72, "asymmetry": 0.22, "isotope": "17O", "quadrupole_coupling_size_MHz": 4.16, "highest_NQR_line_MHz": 1.24}, "O3": {"Vzz_1e21_V_per_m2": 7.04, "asymmetry": 0.2, "isotope": "17O", "quadrupole_coupling_size_MHz": 4.36, "highest_NQR_line_MHz": 1.3}}}, "structure": {"cell": {"a": 5.803, "b": 5.85, "c": 10.025, "beta": 124.82}, "sites": [["Sr", "4e", 0.2601, 0.0374, 0.7515], ["Gd", "2a", 0, 0, 0], ["Ir", "2d", 0.5, 0, 0.5], ["O", "4e", 0.193, 0.0176, 0.2677], ["O", "4e", 0.2686, 0.6962, 0.0381], ["O", "4e", 0.3471, 0.2284, 0.0407]], "relaxed_in": "r²SCAN", "starting_structure": "a guess, made by putting other elements into another crystal's structure, and relaxing or resizing it with learned potentials"}, "ground_state": {"method": "r²SCAN", "program": "dft", "energy_above_hull_meV_per_atom": 0, "magnetic_order": "ferrimagnetic"}, "notes_on_the_results": {"notes": ["At Ir, a coarser mesh of k-points changes the gradient by 8%.", "By Löwdin's projections in the DFT code, Ir's d orbitals hold 6.75 electrons, and dxy + dx²−y² − (dxz + dyz)/2 − dz² is +0.11, with z along the axis of Vzz. These counts move charge from anions to cations, so they compare only between sites with like neighbours, and to about 0.03 electron. A positive imbalance makes Vzz more positive, but uneven p orbitals, which aren't counted, often outweigh it.", "The gradient at Ir is less sure than the known error says.", "At Sr, Gd, O1, O2 and O3, a coarser mesh of k-points may change the gradient by up to a quarter, or by 0.04 × 10²¹ V/m² where it is small.", "Where the asymmetry is near 1, Vzz's sign and axis say little.", "The remaining notes are on the crystal's structure and ground state.", "Spin–orbit coupling takes the ground state's density of states at the Fermi level from 0.31 to 0.23 per eV per atom.", "By the formula's charges, its Ir has four 5d electrons, and in an octahedron spin–orbit coupling usually leaves such an ion with no moment (J = 0). So the real crystal may well have no moments on Ir, and no order of them. In our tests K₂OsBr₆ and Ba₂YIrO₆ kept their moments even with the coupling, though both are really non-magnetic (Warzanowski et al., doi:10.1103/PhysRevB.108.125120, 2023; and Hammerath et al., arXiv:1707.06027, 2017)."]}, "run_times": {"this_property": ["r²SCAN single point with electric field gradients (20 atoms, 672 k-points, spin-polarised): 2.3 min on 16 vCPUs (Intel Xeon).", "r²SCAN single point with electric field gradients on a coarser k-mesh as a check (20 atoms, 336 k-points, spin-polarised): 1.9 min on 16 vCPUs (Intel Xeon).", "r²SCAN single point (20 atoms, 336 k-points, spin-polarised): 3.9 min on 16 vCPUs (Intel Xeon).", "Together these used 2.1 vCPU-hours."]}}